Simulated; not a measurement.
{"case": "In in place of Ge or Si at the interface of Si₀.₇₅Ge₀.₂₅ on Si(001)", "method": "The results below are calculated by density functional theory, and not measured. Each follows the name of its functional. The learned potential PET-MAD relaxed 172 starting structures. From its lowest and displacements of the best, r²SCAN in our DFT code (PAW, 500 eV, Gaussian smearing of 0.1 eV) relaxed 23 to 0.02 eV/Å on a shifted 3×3 k-mesh, and gave the listed sites' values on 7×7. The cell keeps the clean superlattice's size. HSE06, also in our DFT code, ran on the whole cell at r²SCAN's structures. Its value is its difference from r²SCAN on 3×3, added to r²SCAN's. Taking that on 2×2 instead moves the energies and shifts that are given by up to 0.01 eV. Band edges are the bulk crystal's in the same functional, placed in the cell by the potential at its atoms. For the lower density, only each region's lowest site, and any undistorted rival of a distorted one, were relaxed again by r²SCAN in a wider cell, with spin where they had it and values on 4×4. The meshes leave a change of under about 0.03 eV between the densities unresolved. A site has spin only where a moment is given. Nothing has spin–orbit coupling.", "check_against_measurements": "Eight partition energies, of B, P and As between Si or Ge and SiGe and of Be and Zn at junctions on GaAs and InP, were compared with values worked out from measured concentrations, after scaling to the measured alloy where that differed. r²SCAN had the preferred side right in all eight and missed them by 0.05 eV (root mean square), and HSE06 by 0.07 eV, against 0.12 eV for guessing no preference. Arsenic was tested only against Ge, and the values on Si are means over two ordered alloys, of which that with 25% Ge gave P no preference. No measurement tested the segregation energies to the interface itself, the shifts, the offsets, any interstitial, any other dopant or host, or any other sort of junction.", "numerical_checks": "In 13 cases at such junctions, r²SCAN single points in VASP came within 0.02 eV of our DFT code's for one segregation energy each and any shift, and a finer k-mesh moved those by up to 0.02 eV. A longer search found no lower site for that energy. In eight more, with Li, Na, Cu, Br, Tl, Pb, Sc and Cd, r²SCAN in VASP came within 0.03 eV.", "limits": "This is one ordered interface at 0 K, with one dopant atom in each cell. It has no steps, dislocations, vacancies, clusters or second phases, which can dominate a real sample, and nothing tests whether so much of the dopant would dissolve.", "interface": "Calculated figures here are r²SCAN's, unless another method is named. The cell is a coherent (001) superlattice of 27 Å of Si and 28 Å of Si₀.₇₅Ge₀.₂₅, in the diamond structure, at r²SCAN's lattice constant of Si (a = 5.444 Å). The Si₀.₇₅Ge₀.₂₅ is compressed by 0.9% in the plane. The Si₀.₇₅Ge₀.₂₅ is an ordered stand-in for the random alloy, in which every atom has one Ge and three Si neighbours. Its planes come in pairs, alternately of pure Si and half Ge, and it ends at both faces in one plane of pure Si. The atoms and the period were relaxed in r²SCAN from the ideal lattice's sites. No intermixed or stepped interface was tried, and there are no dislocations.", "definitions": "The segregation energy is that of the cell with In on the lowest site found at the interface, less that with it on the lowest found in one side's interior, both in place of Ge or Si. It is negative where the dopant prefers the interface, which reaches from about 3.6 Å under the boundary to 2.8 Å over it. The boundary is the height at which Si, below, meets Si₀.₇₅Ge₀.₂₅. The energies in sites count from that lowest site at the interface. Every cell is neutral and has one dopant, so in an interior too the dopants form a sheet. Its carriers can pass to the other side, 1 to 2 nm away, so that reference isn't a bulk crystal's at a set Fermi level. The shift is the rise that the dopant gives to the bands of Si₀.₇₅Ge₀.₂₅ against those of Si, from the electrostatic potential at each side's deep atoms, followed along its slope to the boundary. Only one of the cell's two interfaces is doped. An offset is the edge of Si₀.₇₅Ge₀.₂₅ less that of Si. In was also tried as an interstitial, with DFT only where the potential put that near the lowest. Sites that replace different atoms are compared at the chemical potentials that the crystals Si and Si₃Ge set.", "warnings": ["The alloy is one ordered arrangement. In r²SCAN two such alloys on Si departed from a steady trend with Ge by about 0.1 eV in the conduction offset and 0.06 eV in donors' energies, so smaller values needn't have a random alloy's sign."], "dopant_density_in_1e14_per_cm2": 1.69, "segregation_energy_eV": {"from the interior of Si": {"r2SCAN": -0.15, "HSE06": -0.19}, "from the interior of Si₀.₇₅Ge₀.₂₅": {"r2SCAN": 0.05, "HSE06": 0.04}}, "band_offset_shift_eV": {"r2SCAN": null, "HSE06": null}, "lowest_site_at_the_interface": {"relaxed_in": "r2SCAN", "place": "the second atomic layer of Si₀.₇₅Ge₀.₂₅", "sort": "in place of Si", "height_over_the_boundary_A": 2.1, "neighbours": "3 Si at 2.51 to 2.55 Å and 1 Ge at 2.59 Å", "replaces_atom": 87}, "partition_energy_eV": {"inside Si₀.₇₅Ge₀.₂₅ less inside Si": {"r2SCAN": -0.2, "HSE06": -0.24}}, "band_offsets_eV": {"r2SCAN": {"clean": {"valence": 0.17, "conduction": -0.06}}, "HSE06": {"clean": {"valence": 0.2, "conduction": -0.05}}}, "at_a_lower_density_in_r2SCAN": {"dopant_density_in_1e14_per_cm2": 0.84, "segregation_energy_eV": {"from the interior of Si": -0.11, "from the interior of Si₀.₇₅Ge₀.₂₅": 0.06}, "band_offset_shift_eV": null, "neighbours_at_the_interface": "3 Si at 2.51 to 2.53 Å and 1 Ge at 2.57 Å"}, "sites": [{"relaxed_in": "r2SCAN", "place": "the interior of Si", "sort": "in place of Si", "height_over_the_boundary_A": -14.3, "neighbours": "4 Si at 2.53 Å", "replaces_atom": 37, "counts_as_the_interface": false, "energy_eV": {"r2SCAN": 0.15, "HSE06": 0.19}}, {"relaxed_in": "r2SCAN", "place": "the sixth atomic layer of Si", "sort": "in place of Si", "height_over_the_boundary_A": -7.5, "neighbours": "4 Si at 2.53 Å", "replaces_atom": 57, "counts_as_the_interface": false, "energy_eV": {"r2SCAN": 0.15}}, {"relaxed_in": "r2SCAN", "place": "the third atomic layer of Si", "sort": "in place of Si", "height_over_the_boundary_A": -3.4, "neighbours": "4 Si at 2.53 Å", "replaces_atom": 71, "counts_as_the_interface": true, "energy_eV": {"r2SCAN": 0.11}, "band_offset_shift_eV": {"r2SCAN": null}}, {"relaxed_in": "r2SCAN", "place": "the second atomic layer of Si", "sort": "in place of Si", "height_over_the_boundary_A": -2.0, "neighbours": "4 Si at 2.53 Å", "replaces_atom": 75, "counts_as_the_interface": true, "energy_eV": {"r2SCAN": 0.1}, "band_offset_shift_eV": {"r2SCAN": null}}, {"relaxed_in": "r2SCAN", "place": "the first atomic layer of Si", "sort": "in place of Si", "height_over_the_boundary_A": -0.7, "neighbours": "4 Si at 2.52 to 2.54 Å", "replaces_atom": 77, "counts_as_the_interface": true, "energy_eV": {"r2SCAN": 0.12}, "band_offset_shift_eV": {"r2SCAN": null}}, {"relaxed_in": "r2SCAN", "place": "the first atomic layer of Si₀.₇₅Ge₀.₂₅", "sort": "in place of Si", "height_over_the_boundary_A": 0.7, "neighbours": "3 Si at 2.51 to 2.54 Å and 1 Ge at 2.59 Å", "replaces_atom": 81, "counts_as_the_interface": true, "energy_eV": {"r2SCAN": 0.04, "HSE06": 0.05}, "band_offset_shift_eV": {"r2SCAN": null, "HSE06": null}}, {"relaxed_in": "r2SCAN", "place": "the second atomic layer of Si₀.₇₅Ge₀.₂₅", "sort": "in place of Ge", "height_over_the_boundary_A": 2.0, "neighbours": "3 Si at 2.51 to 2.54 Å and 1 Ge at 2.58 Å", "replaces_atom": 85, "counts_as_the_interface": true, "energy_eV": {"r2SCAN": 0.05}, "band_offset_shift_eV": {"r2SCAN": null}}, {"relaxed_in": "r2SCAN", "place": "the second atomic layer of Si₀.₇₅Ge₀.₂₅", "sort": "in place of Si", "height_over_the_boundary_A": 2.1, "neighbours": "3 Si at 2.51 to 2.55 Å and 1 Ge at 2.59 Å", "replaces_atom": 87, "counts_as_the_interface": true, "energy_eV": {"r2SCAN": 0.0, "HSE06": 0.0}, "band_offset_shift_eV": {"r2SCAN": null, "HSE06": null}}, {"relaxed_in": "r2SCAN", "place": "the interior of Si₀.₇₅Ge₀.₂₅", "sort": "in place of Si", "height_over_the_boundary_A": 11.7, "neighbours": "3 Si at 2.51 to 2.53 Å and 1 Ge at 2.57 Å", "replaces_atom": 113, "counts_as_the_interface": false, "energy_eV": {"r2SCAN": 0.02}}, {"relaxed_in": "r2SCAN", "place": "the interior of Si₀.₇₅Ge₀.₂₅", "sort": "in place of Si", "height_over_the_boundary_A": 13.1, "neighbours": "3 Si at 2.51 to 2.55 Å and 1 Ge at 2.58 Å", "replaces_atom": 119, "counts_as_the_interface": false, "energy_eV": {"r2SCAN": -0.05, "HSE06": -0.04}}], "change_in_an_electrons_potential_energy": {"about": "In r²SCAN, with the dopant on that lowest site: the median over the other atoms in slices of 4 Å, against the deep atoms of Si.", "height_over_the_boundary_A": [-26, -22, -18, -14, -10, -6, -2, 2, 6, 10, 15, 18, 21, 26], "eV": [-0.01, -0.01, -0.01, 0.0, 0.0, 0.01, 0.02, -0.03, -0.01, -0.02, -0.02, -0.02, -0.02, -0.02]}, "why_null": ["For r²SCAN's shift, HSE06's shift, the lower density's shift and a shift in sites: the doped cell has a partly filled band or bent bands, so that the shift depends on where it's read."], "structures": {"about": "Cartesian positions in Å, both relaxed in r²SCAN. The doped one has the lowest site at the interface, and began from PET-MAD's relaxed structure. Atoms count from 1.", "cell": [[7.6995, 0.0, 0.0], [0.0, 7.6995, 0.0], [0.0, 0.0, 54.8742]], "boundary_z": 27.24, "clean": ["Si 3.846 1.933 0.700", "Si -0.004 5.783 0.701", "Si 3.846 5.768 0.700", "Si -0.004 1.918 0.701", "Si 0.004 0.001 2.069", "Si 3.854 3.850 2.068", "Si 3.840 0.001 2.056", "Si -0.010 3.850 2.056", "Si 1.925 0.001 3.429", "Si 5.775 3.850 3.429", "Si 5.769 0.001 3.417", "Si 1.920 3.850 3.417", "Si 1.923 1.928 4.784", "Si 5.772 5.778 4.784", "Si 1.923 5.772 4.784", "Si 5.773 1.923 4.784", "Si 3.848 1.926 6.145", "Si -0.002 5.776 6.145", "Si 3.848 5.774 6.145", "Si -0.002 1.924 6.145", "Si -0.001 0.000 7.507", "Si 3.849 3.850 7.507", "Si 3.847 0.000 7.505", "Si -0.003 3.850 7.505", "Si 1.924 0.000 8.868", "Si 5.773 3.850 8.868", "Si 5.773 0.000 8.866", "Si 1.923 3.850 8.866", "Si 1.923 1.925 10.228", "Si 5.774 5.775 10.228", "Si 1.924 5.774 10.228", "Si 5.773 1.925 10.228", "Si 3.849 1.925 11.589", "Si -0.001 5.775 11.589", "Si 3.849 5.774 11.589", "Si -0.001 1.925 11.589", "Si -0.001 0.000 12.950", "Si 3.849 3.850 12.950", "Si 3.849 0.000 12.950", "Si -0.001 3.850 12.950", "Si 1.924 0.000 14.311", "Si 5.774 3.850 14.311", "Si 5.774 0.000 14.311", "Si 1.924 3.850 14.311", "Si 1.925 1.925 15.672", "Si 5.774 5.775 15.672", "Si 1.924 5.775 15.672", "Si 5.774 1.925 15.671", "Si 3.850 1.925 17.033", "Si 0.000 5.774 17.033", "Si 3.849 5.775 17.033", "Si 0.000 1.926 17.032", "Si 0.000 0.000 18.393", "Si 3.849 3.850 18.392", "Si 3.850 0.000 18.395", "Si 0.001 3.850 18.394", "Si 1.924 0.001 19.754", "Si 5.774 3.850 19.753", "Si 5.776 0.000 19.755", "Si 1.926 3.850 19.755", "Si 1.926 1.924 21.116", "Si 5.776 5.774 21.115", "Si 1.926 5.776 21.115", "Si 5.775 1.927 21.115", "Si 3.851 1.923 22.476", "Si 0.001 5.772 22.476", "Si 3.851 5.778 22.476", "Si 0.001 1.928 22.476", "Si -0.001 0.001 23.831", "Si 3.849 3.851 23.831", "Si 3.854 0.001 23.844", "Si 0.005 3.851 23.844", "Si 1.919 0.001 25.192", "Si 5.769 3.850 25.192", "Si 5.784 0.001 25.205", "Si 1.934 3.850 25.205", "Si 1.928 1.918 26.560", "Si 5.777 5.768 26.560", "Si 1.928 5.782 26.560", "Si 5.777 1.933 26.560", "Si 3.853 1.898 27.918", "Si 0.003 5.748 27.918", "Si 3.853 5.802 27.918", "Si 0.003 1.952 27.918", "Ge -0.027 0.001 29.292", "Ge 3.822 3.850 29.292", "Si 3.879 0.001 29.307", "Si 0.029 3.850 29.307", "Ge 1.944 0.000 30.704", "Ge 5.794 3.849 30.704", "Si 5.760 0.000 30.717", "Si 1.910 3.850 30.717", "Si 1.927 1.941 32.093", "Si 5.776 5.791 32.093", "Si 1.927 5.758 32.093", "Si 5.776 1.908 32.093", "Si 3.851 1.904 33.449", "Si 0.002 5.754 33.448", "Si 3.851 5.795 33.448", "Si 0.002 1.945 33.448", "Ge -0.022 0.000 34.829", "Ge 3.828 3.850 34.829", "Si 3.871 0.000 34.832", "Si 0.022 3.849 34.832", "Ge 1.947 -0.001 36.241", "Ge 5.796 3.849 36.241", "Si 5.756 -0.001 36.242", "Si 1.907 3.849 36.242", "Si 1.925 1.943 37.624", "Si 5.775 5.793 37.624", "Si 1.925 5.755 37.624", "Si 5.775 1.905 37.624", "Si 3.850 1.905 38.979", "Si 0.000 5.754 38.980", "Si 3.850 5.794 38.980", "Si 0.000 1.944 38.980", "Ge -0.022 0.000 40.361", "Ge 3.828 3.849 40.361", "Si 3.869 0.000 40.362", "Si 0.018 3.849 40.363", "Ge 1.946 0.000 41.774", "Ge 5.795 3.850 41.773", "Si 5.754 -0.001 41.772", "Si 1.904 3.850 41.772", "Si 1.923 1.944 43.155", "Si 5.773 5.794 43.155", "Si 1.923 5.755 43.155", "Si 5.773 1.905 43.155", "Si 3.848 1.905 44.511", "Si -0.002 5.756 44.510", "Si 3.848 5.793 44.510", "Si -0.002 1.943 44.511", "Ge -0.023 -0.001 45.893", "Ge 3.827 3.850 45.893", "Si 3.866 -0.001 45.892", "Si 0.017 3.850 45.892", "Ge 1.945 0.000 47.306", "Ge 5.795 3.850 47.306", "Si 5.752 0.000 47.302", "Si 1.901 3.849 47.302", "Si 1.922 1.945 48.687", "Si 5.772 5.795 48.686", "Si 1.922 5.754 48.686", "Si 5.772 1.904 48.686", "Si 3.847 1.909 50.042", "Si -0.003 5.758 50.042", "Si 3.847 5.791 50.042", "Si -0.003 1.941 50.041", "Ge -0.020 0.000 51.430", "Ge 3.830 3.850 51.430", "Si 3.864 0.000 51.417", "Si 0.014 3.850 51.418", "Ge 1.952 0.001 52.843", "Ge 5.801 3.850 52.842", "Si 5.745 0.000 52.828", "Si 1.895 3.850 52.828", "Si 1.921 1.952 54.216", "Si 5.771 5.802 54.217", "Si 1.921 5.748 54.217", "Si 5.771 1.899 54.217"], "doped": ["Si 3.857 1.930 0.670", "Si 0.008 5.780 0.670", "Si 3.857 5.765 0.670", "Si 0.008 1.916 0.670", "Si 0.015 -0.002 2.034", "Si 3.865 3.848 2.034", "Si 3.851 -0.002 2.021", "Si 0.001 3.848 2.021", "Si 1.936 -0.002 3.391", "Si 5.786 3.848 3.391", "Si 5.780 -0.002 3.378", "Si 1.930 3.848 3.378", "Si 1.933 1.926 4.742", "Si 5.783 5.776 4.742", "Si 1.933 5.770 4.742", "Si 5.783 1.920 4.742", "Si 3.858 1.924 6.099", "Si 0.008 5.774 6.099", "Si 3.858 5.772 6.099", "Si 0.008 1.922 6.099", "Si 0.009 -0.002 7.457", "Si 3.858 3.848 7.457", "Si 3.856 -0.002 7.455", "Si 0.006 3.848 7.456", "Si 1.933 -0.002 8.814", "Si 5.782 3.848 8.815", "Si 5.781 -0.002 8.812", "Si 1.932 3.848 8.813", "Si 1.933 1.923 10.171", "Si 5.782 5.774 10.171", "Si 1.933 5.773 10.171", "Si 5.782 1.922 10.171", "Si 3.857 1.923 11.529", "Si 0.007 5.774 11.527", "Si 3.857 5.773 11.529", "Si 0.007 1.922 11.527", "Si 0.007 -0.002 12.886", "Si 3.857 3.848 12.886", "Si 3.857 -0.002 12.887", "Si 0.007 3.848 12.883", "Si 1.931 -0.002 14.244", "Si 5.783 3.848 14.241", "Si 5.783 -0.002 14.244", "Si 1.931 3.848 14.241", "Si 1.930 1.925 15.600", "Si 5.783 5.771 15.600", "Si 1.930 5.771 15.600", "Si 5.783 1.925 15.600", "Si 3.857 1.927 16.954", "Si 0.007 5.771 16.961", "Si 3.857 5.770 16.954", "Si 0.007 1.925 16.961", "Si 0.007 -0.002 18.316", "Si 3.856 3.848 18.316", "Si 3.857 -0.002 18.303", "Si 0.007 3.848 18.323", "Si 1.939 -0.002 19.663", "Si 5.778 3.848 19.678", "Si 5.775 -0.002 19.665", "Si 1.935 3.848 19.680", "Si 1.939 1.914 21.028", "Si 5.774 5.780 21.028", "Si 1.939 5.782 21.028", "Si 5.774 1.916 21.028", "Si 3.857 1.917 22.400", "Si 0.007 5.789 22.369", "Si 3.857 5.779 22.400", "Si 0.007 1.907 22.369", "Si 0.004 -0.002 23.753", "Si 3.854 3.848 23.751", "Si 3.860 -0.002 23.775", "Si 0.010 3.848 23.685", "Si 1.922 -0.002 25.123", "Si 5.817 3.848 25.058", "Si 5.791 -0.002 25.137", "Si 1.896 3.848 25.070", "Si 1.911 1.948 26.457", "Si 5.801 5.734 26.458", "Si 1.911 5.748 26.457", "Si 5.801 1.962 26.458", "Si 3.854 2.006 27.749", "Si 0.007 5.737 27.864", "Si 3.854 5.690 27.748", "Si 0.007 1.959 27.864", "Ge -0.018 -0.002 29.244", "Ge 3.828 3.848 29.236", "In 3.915 -0.002 29.249", "Si 0.036 3.848 29.270", "Ge 1.853 -0.002 30.815", "Ge 5.800 3.848 30.669", "Si 5.896 -0.002 30.850", "Si 1.920 3.848 30.683", "Si 1.911 1.969 32.119", "Si 5.825 5.753 32.127", "Si 1.911 5.727 32.119", "Si 5.825 1.943 32.126", "Si 3.866 1.907 33.448", "Si 0.020 5.705 33.516", "Si 3.866 5.789 33.448", "Si 0.020 1.991 33.516", "Ge -0.006 -0.002 34.834", "Ge 3.843 3.848 34.840", "Si 3.886 -0.002 34.830", "Si 0.041 3.848 34.930", "Ge 1.964 -0.002 36.248", "Ge 5.791 3.848 36.283", "Si 5.769 -0.002 36.248", "Si 1.945 3.848 36.288", "Si 1.950 1.932 37.645", "Si 5.783 5.801 37.642", "Si 1.950 5.764 37.645", "Si 5.783 1.895 37.642", "Si 3.867 1.894 39.003", "Si 0.016 5.756 38.987", "Si 3.867 5.802 39.003", "Si 0.016 1.940 38.987", "Ge -0.007 -0.002 40.370", "Ge 3.844 3.848 40.369", "Si 3.885 -0.002 40.388", "Si 0.034 3.848 40.365", "Ge 1.957 -0.002 41.784", "Ge 5.812 3.848 41.776", "Si 5.774 -0.002 41.785", "Si 1.919 3.848 41.775", "Si 1.937 1.945 43.158", "Si 5.791 5.790 43.159", "Si 1.937 5.751 43.158", "Si 5.791 1.906 43.159", "Si 3.863 1.905 44.508", "Si 0.014 5.752 44.512", "Si 3.863 5.791 44.508", "Si 0.014 1.944 44.512", "Ge -0.008 -0.002 45.889", "Ge 3.842 3.848 45.889", "Si 3.881 -0.002 45.886", "Si 0.032 3.848 45.891", "Ge 1.960 -0.002 47.297", "Ge 5.809 3.848 47.299", "Si 5.766 -0.002 47.293", "Si 1.918 3.848 47.296", "Si 1.936 1.943 48.675", "Si 5.785 5.794 48.674", "Si 1.936 5.753 48.675", "Si 5.785 1.902 48.674", "Si 3.861 1.907 50.027", "Si 0.011 5.757 50.026", "Si 3.861 5.789 50.027", "Si 0.011 1.939 50.026", "Ge -0.007 -0.002 51.411", "Ge 3.842 3.848 51.411", "Si 3.876 -0.002 51.399", "Si 0.026 3.848 51.398", "Ge 1.964 -0.002 52.820", "Ge 5.814 3.848 52.819", "Si 5.758 -0.002 52.805", "Si 1.908 3.848 52.804", "Si 1.932 1.950 54.189", "Si 5.782 5.800 54.189", "Si 1.932 5.746 54.189", "Si 5.782 1.896 54.189"]}, "run_times": ["r²SCAN relaxation in our DFT code, 32 runs (160 to 320 atoms): 84 to 290 s each on 16 vCPUs (AMD EPYC).", "search of the dopant's sites with the learned potential PET-MAD (160 atoms): 632 s on 16 vCPUs (AMD EPYC).", "r²SCAN single point in our DFT code, 32 runs (2 to 160 atoms): 4 to 520 s each on 16 vCPUs (AMD EPYC, Intel Xeon).", "r²SCAN single point in our DFT code (160 atoms): 1,128 s on 16 vCPUs (AMD EPYC).", "run in our DFT code that needed a larger machine, 4 runs (160 atoms): 363 to 433 s each on 32 vCPUs (AMD EPYC).", "r²SCAN single point in our DFT code, 5 runs (160 to 320 atoms): 322 to 1,061 s each on 60 vCPUs (AMD EPYC, Intel Xeon).", "run in our DFT code that needed a larger machine (160 atoms): 154 s on 16 vCPUs (AMD EPYC).", "HSE06 single point in our DFT code (160 atoms): 221 s on 60 vCPUs (Intel Xeon).", "HSE06 single point in our DFT code, 4 runs (160 atoms): 115 to 149 s each on 32 vCPUs (AMD EPYC).", "HSE06 single point in our DFT code, 5 runs (160 atoms): 110 to 136 s each on 16 vCPUs (AMD EPYC).", "r²SCAN single point in our DFT code, 3 runs (320 atoms): 247 to 296 s each on 32 vCPUs (AMD EPYC).", "r²SCAN band edges of a bulk crystal in our DFT code, 4 runs (2 to 8 atoms): 4 to 18 s each on 16 vCPUs (AMD EPYC).", "HSE06 band edges of a bulk crystal in our DFT code, 2 runs (2 to 8 atoms): 6 to 17 s each on 16 vCPUs (AMD EPYC)."]}